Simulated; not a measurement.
{"formula": "LiTl2PaSe4", "space_group": "P2/m", "property": "relaxed structure and formation energy", "method": {"name": "r²SCAN+rVV10", "program": "dft", "known_error": "On compounds of Pa to Cm in our tests, with or without rVV10, it missed over 50 measured formation enthalpies by 0.07 to 0.08 eV per atom and 147 volumes by 2.2% on average. Its competing phases and elements may have used any of our builds. Put on one zero, their energies agreed within 0.13 meV per atom in nine of ten, but about one magnetic run in fifty ended in another state."}, "notes": ["A learned potential took the relaxation's first steps, and DFT finished it. No distortion of lower symmetry was looked for, except any that an order of spins or orbitals brings, so the crystal may be unstable against one.", "The values with spin–orbit coupling rest on a further run, with no atom moved. All the others leave it out. With Pa to Cm we haven't tested the coupling's effect on the formation energy against measurement, and it can differ much between functionals and between programs.", "The hull is built from a list of measured and predicted phases of these elements, in the same method. Most of those were relaxed by a learned potential and then loosely by DFT, which in a few left the potential's cell as it was.", "In our tests the cohesive energies of Th to Cm missed by up to 1 eV per atom.", "Without spin–orbit coupling, which lowers free atoms of Tl, Pb, Bi and Po, the cohesive energy is too high.", "A label such as Tl1 counts that element's sites, in the structure's order.", "The formation energy is relative to bcc Li, hcp Tl, tetragonal Pa and trigonal Se.", "Our list of phases has no other structure of this formula, so none was compared.", "Few compounds of Pa have been made, so a missing competing phase is likelier than usual.", "Protactinium has no stable isotope, so this crystal is radioactive.", "Without spin–orbit coupling, a narrow gap in r²SCAN+rVV10 of a compound of Sb, Te, Hg or Tl can be too wide as well as too narrow.", "With spin–orbit coupling a gap in r²SCAN+rVV10 is usually too narrow, so it needn't be nearer the real one than the gap without."], "structure": {"cell": {"a": 6.815, "b": 4.198, "c": 7.999, "beta": 106.97}, "sites": [["Li", "1a", 0, 0, 0], ["Tl", "1f", 0, 0.5, 0.5], ["Tl", "1g", 0.5, 0, 0.5], ["Pa", "1e", 0.5, 0.5, 0], ["Se", "2m", 0.2663, 0, 0.7993], ["Se", "2n", 0.2489, 0.5, 0.203]], "relaxed_in": "r²SCAN+rVV10", "before_relaxation": {"source": "a calculated one from the Alexandria database", "space_group": "P2/m", "cell": {"a": 6.941, "b": 4.249, "c": 8.052, "beta": 106.9}, "sites": [["Li", "1a", 0, 0, 0], ["Tl", "1f", 0, 0.5, 0.5], ["Tl", "1g", 0.5, 0, 0.5], ["Pa", "1e", 0.5, 0.5, 0], ["Se", "2m", 0.2703, 0, 0.8015], ["Se", "2n", 0.2498, 0.5, 0.2012]]}}, "values": {"formation_energy_eV_per_atom": -1.129, "energy_above_hull_meV_per_atom": 0, "cohesive_energy_eV_per_atom": 4.13, "band_gap_eV": 0.87, "gap_is_direct": false, "least_direct_gap_eV": 1.16, "density_g_per_cm3": 7.3, "volume_Å3_per_atom": 27.36, "magnetic_order": "none", "formation_energy_with_spin_orbit_eV_per_atom": -1.102, "band_gap_with_spin_orbit_eV": 0.65, "least_direct_gap_with_spin_orbit_eV": 1.01, "dimensions_of_bonding": 3, "is_polar": false, "nearest_neighbours_Å": {"Pa–Se": 2.68, "Li–Se": 2.75, "Tl–Se": 3.24}, "neighbours": {"Li": "6 Se (2 at 2.75 and 4 at 2.88 Å) [LiSe₆ octahedron, angles 87 to 93°]", "Tl1": "6 Se at 3.30 Å [TlSe₆ octahedron, angles 77 to 103°]", "Tl2": "6 Se (2 at 3.24 and 4 at 3.26 Å) [TlSe₆ octahedron, angles 74 to 106°]", "Pa": "6 Se (2 at 2.68 and 4 at 2.83 Å) [PaSe₆ octahedron, angles 84 to 96°]", "Se1": "1 Li at 2.75 Å, 2 Pa at 2.83 Å and 3 Tl (1 at 3.24 and 2 at 3.30 Å)", "Se2": "1 Pa at 2.68 Å, 2 Li at 2.88 Å and 3 Tl (2 at 3.26 and 1 at 3.30 Å)"}, "lowest_mixture_of_other_formulas": [{"formula": "Tl3PaSe4", "space_group": "Cmmm", "share_of_atoms": 0.667, "formation_energy_eV_per_atom": -0.936, "structure_is_from": "Alexandria"}, {"formula": "Li3PaSe4", "space_group": "P2/c", "share_of_atoms": 0.333, "formation_energy_eV_per_atom": -1.506, "structure_is_from": "Alexandria"}], "energy_above_that_mixture_meV_per_atom": -3}, "notes_on_the_results": {"notes": ["Through its 6 Se, Li shares edges with 2 Li, 6 Tl and 4 Pa, and corners with 6 Tl. Through its 6 Se, Tl1 shares edges with 4 Li, 6 Tl and 2 Pa, and corners with 6 Pa. Through its 6 Se, Tl2 shares edges with 2 Li, 6 Tl and 4 Pa, and corners with 6 Li. Through its 6 Se, Pa shares edges with 4 Li, 6 Tl and 2 Pa, and corners with 6 Tl.", "No moments survive from a start with parallel spins.", "The band gap is indirect, from the zone-boundary point k = (0, 0, 0.5) to a point near k = (0.5, 0.41, −0.5). The least direct gap lies at the zone-boundary point k = (0, 0, 0.5). Here k is in the reciprocal axes of the conventional cell."]}, "run_times": {"relaxation_and_ground_state": ["The learned potential PET-MAD, first guess at the structure, which DFT may not use (8 atoms): 10 s on 4 vCPUs (AMD EPYC).", "r²SCAN+rVV10 single point, 2 runs (8 atoms): 16 s (54 k-points) and 19 s (48 k-points, spin-polarised) on 4 vCPUs (Intel Xeon).", "r²SCAN+rVV10 relaxation, 2 runs (8 atoms): 6 s (180 k-points, 2 steps) and 20 s (96 k-points, 7 steps) on 16 vCPUs.", "r²SCAN+rVV10 single point with band energies (8 atoms, 100 k-points, bands at 193 k-points): 15 s on 16 vCPUs (Intel Xeon).", "r²SCAN+rVV10 single point with band energies (8 atoms, 100 k-points, bands at 30 k-points): 21 s on 4 vCPUs (Intel Xeon).", "r²SCAN+rVV10+SOC single point with band energies, 2 runs (8 atoms, 54 k-points): 9 s (bands at 15 k-points) and 13 s (with a search for the band edges over many further k-points) on 16 vCPUs.", "Together these used 21 vCPU-minutes."]}}